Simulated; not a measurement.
{"series": "Guests put into the same voids of amorphous Zr₄₁Si₁₁N₄₈, in which only the guest changes", "guest": "Ga", "host": "amorphous Zr₄₁Si₁₁N₄₈", "what": "One extra Ga atom, put in turn into each cell's roomiest void and the roomiest that lies 4.5 Å or more from that, and the lowest way that was found out of the place in which it comes to rest. That can be the site of a host atom, which it has pushed away. These are single hops, often uphill or with neighbours moving too, and not a path across the film.", "method": "Plane-wave PAW DFT in our DFT code, in neutral cells at the host's own lattice, with a Gaussian smearing of 0.1 eV and no vibrational terms. r²SCAN relaxed the atoms to about 0.025 eV/Å, and ran climbing-image elastic bands to 0.06, at the one k-point (¼, ¼, ¼) and without the program's default test that a top has only one unstable direction. Its energies are single points with a search for lower electronic states, on a shifted 2×2×2 mesh, with a smooth cutoff centred on 510 eV, and are extrapolated to no smearing. PBEsol and RPBE have the same structures, scaled to the host's volume in that functional, with no relaxation or search of their own, so a very low barrier can come out negative. They start from r²SCAN's state, or for a foreign guest from V to Ni afresh, with a moment on it.", "search": "The learned potential PET-MAD-S 1.6 let the guest fall, up to six times, to any lower state that it found within 2 Å or behind a barrier under 0.3 eV. It then pulled it in up to 16 directions until it rested in a well 2 Å or more away, and relaxed up to six of those paths. r²SCAN ran up to four of the lowest. From r²SCAN's start, another learned potential then made bands to up to 32 points around the guest, and r²SCAN ran up to three of the lowest. Where r²SCAN met a lower start, both searches proposed again from there, for up to six rounds in all. r²SCAN's lowest band from the last start that moves the guest 1.8 Å or more is given, with any that ends in a well preferred.", "definitions": "The solution energy is the cell's with the guest, less the host's and that of an atom of the guest's element. Where the host relaxed to a lower state once the guest was taken out, that state is the reference (host_settled_by_eV). The barrier is the path's top over its start, and the top over the element is the sum of those two. Any settling of the glass along the path counts in its top and end. An element's reference is its crystal, relaxed in each functional: orthorhombic (α) Ga. A rate is (kT/h) exp(−barrier/kT), with that prefactor assumed, for a guest that is already at the start. It ignores the hop back, and so is no rate of diffusion. Neighbours lie within 0.45 Å of the sum of the two covalent radii. Charges and volumes are Bader's, and are null where the program warned of unstable basins at or beside the guest, and for Be, whose charges proved erratic. Moments are Hirshfeld's, and in a host that is otherwise no magnet a small one on the cell alone may be an artefact. atoms_near lists those within 3.6 Å of the guest, by their x, y and z from it in Å. band is at the one k-point, and gives each image's distance of the guest from its start in Å, and its energy in eV. Of the other bands, an unfinished one was usually stopped as too high, so its top is no saddle, and one to no well ends under 0.05 eV below its top. band's_warnings are the program's own codes. estimated_change_at_a_relaxed_volume_eV comes from the pressures and the bulk modulus, and isn't included in any value.", "lab_check": "This missed its check. It rests on three loose measurements of Cu's activation energy, with a mark of 25% on average. The last probably includes the energy of solution, and our mean top over the element is 58% under it. We found no value that we could use for amorphous Ta–N, Ta–Si–N, Ti–Si–N, W–N or a carbide. In 32 scored cases in metallic glasses the same barrier was on average 53% off, and too low in all. So these single hops' barriers and rates shouldn't be taken for those of long-range diffusion. No solution energy was checked.", "known_errors": "Sites differ, so in nitrides and carbides a case's mean solution energy has a standard error of about 0.24 eV (34% of its typical size), and its mean barrier one of 0.23 eV (18%). In other hosts those are 0.16 eV (26%) and 0.18 eV (16%). A missed path leaves a barrier too high, and a missed site leaves a solution energy too high and usually its barrier too low. A settling of the glass that no run exposed counts as binding, and leaves a solution energy too low. The later rounds of the search lowered the first round's top by over 0.1 eV in 161 of 791 voids. In 5% of hops the motion across the top is chiefly the host's, so the barrier of the guest's own step may differ. In 15 cases, a search twice as hard from another seed moved 90 solution energies by a mean of 0.24 eV (31% of their mean size): 22 down and 14 up by over 0.1 eV, and at worst by 2.0. It moved 88 barriers by a mean of 0.29 eV (22% of their mean size): 22 down and 24 up by over 0.1 eV, and at worst by 2.5. It moved those 15 cases' mean barriers by a mean of 0.16 eV (12% of their mean size). Going from the one k-point to the mesh moved 1309 barriers of voids and vacancies by a mean of 0.05 eV (5% of their mean size), and a 3×3×3 mesh then moved 16 voids' barriers by a mean of 0.02 eV (1% of their mean size). VASP's r²SCAN, on the same structures, differed from 23 barriers by a mean of 0.005 eV (0.5% of their mean size). The test of a top's order left 13 voids' barriers unchanged, 12 of them in metallic glasses. Three more, in trial cells of nitrides, gave no comparison, as the repeat found a lower start. No larger cell was tried.", "the_host": {"cells": "3 periodic cells with no surface, chosen from four or five for a low energy and no strong Bragg peak, though so small a cell can be partly ordered or demixed. Learned potentials quenched them from the melt (NEP89, under 1 GPa, at about 100 and 500 K/ps; PET-MAD-S 1.6 at about 200 K/ps), with springs to keep hot anions from pairing. The learned PET-MAD-S 1.6 annealed each briefly and kept whichever of 430 or more local disturbances, swaps of unlike atoms among them, lowered it, and r²SCAN relaxed it to about zero stress. Such a glass can still settle further, and a deposited film can be more porous, less pure or crystalline.", "atoms_in_a_cell": {"N": 54, "Si": 12, "Zr": 46}, "in_r²SCAN_without_spin": {"density_g_cm3": 5.44, "one_cell's_rough_bulk_modulus_GPa": 140, "states_at_the_Fermi_level_per_eV_and_atom": 0.15}}, "over_the_voids": {"solution_energy_eV": {"count": 6, "r²SCAN's_range": [1.13], "r²SCAN's_standard_error": 0.14, "methods'_agreement_beyond_0.05_eV": {"on_each_member's_sign": {"agree": 6, "disagree": 0}, "on_each_pair's_order": {"agree": 8, "disagree": 2, "too_close_to_tell": 5}}}, "barrier_eV": {"count": 6, "r²SCAN's_range": [0.73], "r²SCAN's_standard_error": 0.25, "methods'_agreement_beyond_0.05_eV": {"on_each_member's_sign": {"agree": 6, "disagree": 0}, "on_each_pair's_order": {"agree": 12, "disagree": 1, "too_close_to_tell": 2}}}, "top_over_the_element_eV": {"count": 6, "r²SCAN's_range": [1.41], "r²SCAN's_standard_error": 0.26, "methods'_agreement_beyond_0.05_eV": {"on_each_member's_sign": {"agree": 6, "disagree": 0}, "on_each_pair's_order": {"agree": 11, "disagree": 1, "too_close_to_tell": 3}}}}, "voids": [{"cell": 1, "took_the_site_of_a_host_atom": "Si", "solution_energy_eV": {"r²SCAN": 0.6, "PBEsol": 0.29, "RPBE": 0.82}, "barrier_eV": {"PBEsol": 2.14, "RPBE": 2.09}, "top_over_the_element_eV": {"PBEsol": 2.42, "RPBE": 2.91}, "end_over_start_eV": {"PBEsol": 0.01, "RPBE": 0.09}, "log10_of_the_hop's_rate_per_s": {"100 °C": {"r²SCAN": -18.9, "PBEsol": -16.0, "RPBE": -15.3, "spread": 3.6}, "400 °C": {"r²SCAN": -4.5, "PBEsol": -2.9, "RPBE": -2.5, "spread": 2.0}}, "in_r²SCAN": {"start's_distance_from_the_void_Å": 3.6, "at_the_start": {"neighbours": {"Si": {"count": 1, "shortest_Å": 2.6, "mean_Å": 2.6}, "Zr": {"count": 7, "shortest_Å": 2.78, "mean_Å": 2.93}}, "charge_e": -1.35, "volume_Å³": 25.9, "moment_μB": 0.0}, "host_atoms_displaced_over_1_Å_at_the_start": {"N": 1, "Si": 1, "Zr": 1}, "rise_in_the_cell's_pressure_on_insertion_GPa": 0.55, "estimated_change_at_a_relaxed_volume_eV": {"solution_energy": -0.01, "barrier": -0.04}, "at_the_top": {"neighbours": {"Si": {"count": 1, "shortest_Å": 2.34, "mean_Å": 2.34}, "Zr": {"count": 5, "shortest_Å": 2.7, "mean_Å": 2.87}}, "charge_e": -0.78, "volume_Å³": 23.7, "moment_μB": 0.0}, "moving_most_across_the_top": "Si, 2.3 Å from the guest", "at_the_end": {"neighbours": {"Si": {"count": 2, "shortest_Å": 2.4, "mean_Å": 2.55}, "Zr": {"count": 7, "shortest_Å": 2.83, "mean_Å": 3.01}}, "charge_e": -1.01, "volume_Å³": 22.7, "moment_μB": 0.0}, "jump_Å": 2.77, "neighbours_left_behind": 5, "other_atoms_that_moved_over_1_Å": ["Si 2.5", "Zr 1.0"], "band": [[0.0, 0.0], [0.9, 1.12], [1.5, 2.27], [2.0, 2.03], [2.3, 2.15], [2.4, 2.04], [2.3, 1.44], [2.5, 0.2], [2.7, -0.02], [2.8, 0.12], [2.8, 0.05]], "band's_warnings": ["neb_end_point"], "other_bands'_tops_eV": ["2.27", "2.27", "4.86 (unfinished)", "3.82 (unfinished)"], "moved_with_spin": false, "rise_in_the_cell's_pressure_from_start_to_top_GPa": 0.62}}, {"cell": 1, "solution_energy_eV": {"r²SCAN": 1.13, "PBEsol": 0.75, "RPBE": 1.21}, "end_over_start_eV": {"PBEsol": 0.71, "RPBE": 0.72}, "log10_of_the_hop's_rate_per_s": {"100 °C": {"r²SCAN": -2.8, "PBEsol": -3.2, "RPBE": -2.5, "spread": 0.7}, "400 °C": {"r²SCAN": 4.5, "PBEsol": 4.2, "RPBE": 4.6, "spread": 0.4}}, "in_r²SCAN": {"start's_distance_from_the_void_Å": 0.5, "at_the_start": {"neighbours": {"N": {"count": 1, "shortest_Å": 2.1, "mean_Å": 2.1}, "Zr": {"count": 7, "shortest_Å": 2.71, "mean_Å": 2.9}}, "charge_e": -0.48, "volume_Å³": 19.4, "moment_μB": 0.0}, "host_atoms_displaced_over_1_Å_at_the_start": {}, "rise_in_the_cell's_pressure_on_insertion_GPa": 0.49, "estimated_change_at_a_relaxed_volume_eV": {"solution_energy": -0.01, "barrier": -0.02}, "at_the_top": {"neighbours": {"N": {"count": 1, "shortest_Å": 2.04, "mean_Å": 2.04}, "Zr": {"count": 7, "shortest_Å": 2.69, "mean_Å": 2.89}}, "charge_e": -0.49, "volume_Å³": 21.0, "moment_μB": 0.0, "atoms_near": "N -1.86 -0.28 -0.79; N 2.22 0.15 1.06; Zr 2.22 0.98 -1.15; Zr 0.91 -1.42 2.12; Zr -1.78 0.72 1.92; Zr -1.13 1.49 -2.20; Zr -1.90 -2.16 0.69; N 0.57 0.27 -2.97; Zr -1.13 -1.55 -2.37; N -1.25 -1.23 2.61; Zr 1.72 1.96 1.92; Si 0.69 3.16 -0.65; N -0.28 1.86 2.78"}, "moving_most_across_the_top": "Zr, 2.7 Å from the guest", "at_the_end": {"neighbours": {"N": {"count": 1, "shortest_Å": 2.02, "mean_Å": 2.02}, "Zr": {"count": 7, "shortest_Å": 2.79, "mean_Å": 2.95}}, "charge_e": -0.35, "volume_Å³": 20.7, "moment_μB": 0.0}, "jump_Å": 2.35, "neighbours_left_behind": 4, "other_atoms_that_moved_over_1_Å": ["Zr 1.1"], "band": [[0.0, 0.0], [0.4, 0.02], [0.8, 0.27], [1.4, 0.95], [1.9, 1.19], [2.1, 0.91], [2.4, 0.77]], "other_bands'_tops_eV": ["1.20", "1.20", "0.35 (to no well)", "1.90 (unfinished)", "1.53 (unfinished)"], "moved_with_spin": false, "rise_in_the_cell's_pressure_from_start_to_top_GPa": 0.42}}, {"cell": 2, "doubts": ["Some of these results are doubtful; see the notes after them."], "solution_energy_eV": {"r²SCAN": 0.69, "PBEsol": 0.57, "RPBE": 0.8}, "barrier_eV": {"r²SCAN": 0.88, "PBEsol": 0.81, "RPBE": 0.71}, "top_over_the_element_eV": {"r²SCAN": 1.58, "PBEsol": 1.38, "RPBE": 1.51}, "end_over_start_eV": {"r²SCAN": 0.29, "PBEsol": 0.11, "RPBE": 0.23}, "log10_of_the_hop's_rate_per_s": {"100 °C": {"r²SCAN": 1.0, "PBEsol": 2.0, "RPBE": 3.3, "spread": 2.3}, "400 °C": {"r²SCAN": 6.5, "PBEsol": 7.1, "RPBE": 7.8, "spread": 1.3}}, "host_settled_by_eV": {"r²SCAN": 0.36}, "in_r²SCAN": {"start's_distance_from_the_void_Å": 0.7, "at_the_start": {"neighbours": {"Si": {"count": 2, "shortest_Å": 2.36, "mean_Å": 2.4}, "Zr": {"count": 5, "shortest_Å": 2.74, "mean_Å": 3.07}}, "charge_e": -0.58, "volume_Å³": 21.1, "moment_μB": 0.0}, "host_atoms_displaced_over_1_Å_at_the_start": {"Zr": 1}, "rise_in_the_cell's_pressure_on_insertion_GPa": 0.97, "estimated_change_at_a_relaxed_volume_eV": {"solution_energy": 0.01, "barrier": -0.06}, "at_the_top": {"neighbours": {"N": {"count": 1, "shortest_Å": 2.01, "mean_Å": 2.01}, "Si": {"count": 3, "shortest_Å": 2.32, "mean_Å": 2.51}, "Zr": {"count": 3, "shortest_Å": 2.67, "mean_Å": 3.16}}, "charge_e": 0.07, "volume_Å³": 19.0, "moment_μB": 0.0}, "moving_most_across_the_top": "the guest", "at_the_end": {"neighbours": {"Si": {"count": 3, "shortest_Å": 2.53, "mean_Å": 2.54}, "Zr": {"count": 3, "shortest_Å": 2.71, "mean_Å": 2.91}}, "charge_e": -0.48, "volume_Å³": 20.7, "moment_μB": 0.0}, "jump_Å": 3.82, "neighbours_left_behind": 5, "other_atoms_that_moved_over_1_Å": ["Si 1.4", "N 1.4"], "band": [[0.0, 0.0], [0.2, 0.17], [0.3, 0.32], [0.7, 0.29], [1.1, 0.4], [1.6, 0.45], [2.1, 0.81], [2.5, 0.92], [3.1, 0.77], [3.5, 0.57], [3.8, 0.29]], "other_bands'_tops_eV": ["0.92", "1.28 (unfinished)", "1.34 (unfinished)", "1.67 (unfinished)"], "proposed_paths_that_gave_no_band": 1, "moved_with_spin": false, "rise_in_the_cell's_pressure_from_start_to_top_GPa": 0.97}, "notes_on_the_results": {"doubts": ["The host settled by 0.4 eV around this guest, so its cell is no longer quite the one that other guests met."]}}, {"cell": 2, "took_the_site_of_a_host_atom": "Si", "solution_energy_eV": {"r²SCAN": 0.59, "PBEsol": 0.3, "RPBE": 0.77}, "barrier_eV": {"r²SCAN": 0.83, "PBEsol": 0.81, "RPBE": 0.77}, "top_over_the_element_eV": {"r²SCAN": 1.43, "PBEsol": 1.11, "RPBE": 1.54}, "end_over_start_eV": {"r²SCAN": 0.72, "PBEsol": 0.87, "RPBE": 0.81}, "log10_of_the_hop's_rate_per_s": {"100 °C": {"r²SCAN": 1.6, "PBEsol": 1.9, "RPBE": 2.5, "spread": 0.9}, "400 °C": {"r²SCAN": 6.9, "PBEsol": 7.1, "RPBE": 7.4, "spread": 0.5}}, "in_r²SCAN": {"start's_distance_from_the_void_Å": 1.9, "at_the_start": {"neighbours": {"N": {"count": 1, "shortest_Å": 2.14, "mean_Å": 2.14}, "Si": {"count": 1, "shortest_Å": 2.44, "mean_Å": 2.44}, "Zr": {"count": 6, "shortest_Å": 2.82, "mean_Å": 3.01}}, "charge_e": -0.41, "volume_Å³": 22.6, "moment_μB": 0.0, "cell's_moment_μB": 0.8}, "host_atoms_displaced_over_1_Å_at_the_start": {"Si": 1, "Zr": 1}, "rise_in_the_cell's_pressure_on_insertion_GPa": 0.89, "estimated_change_at_a_relaxed_volume_eV": {"solution_energy": -0.03, "barrier": -0.01}, "at_the_top": {"neighbours": {"Si": {"count": 1, "shortest_Å": 2.4, "mean_Å": 2.4}, "Zr": {"count": 5, "shortest_Å": 2.76, "mean_Å": 3.1}}, "charge_e": -0.21, "volume_Å³": 20.3, "moment_μB": 0.0, "cell's_moment_μB": 0.6}, "moving_most_across_the_top": "the guest", "at_the_end": {"neighbours": {"N": {"count": 1, "shortest_Å": 2.16, "mean_Å": 2.16}, "Si": {"count": 1, "shortest_Å": 2.34, "mean_Å": 2.34}, "Zr": {"count": 5, "shortest_Å": 2.6, "mean_Å": 3.0}}, "charge_e": -0.31, "volume_Å³": 21.7, "moment_μB": 0.0, "cell's_moment_μB": 0.8}, "jump_Å": 2.9, "neighbours_left_behind": 6, "other_atoms_that_moved_over_1_Å": ["Si 1.5"], "band": [[0.0, 0.0], [0.4, 0.19], [1.0, 0.62], [1.4, 0.49], [1.4, 0.62], [1.5, 0.63], [1.6, 0.66], [1.8, 0.67], [2.2, 0.79], [2.6, 0.71], [2.9, 0.66]], "other_bands'_tops_eV": ["1.14", "1.27 (unfinished)", "3.14 (unfinished)"], "moved_with_spin": false, "rise_in_the_cell's_pressure_from_start_to_top_GPa": 0.14}}, {"cell": 3, "doubts": ["Some of these results are doubtful; see the notes after them."], "solution_energy_eV": {"r²SCAN": 0.68, "PBEsol": 0.34, "RPBE": 0.69}, "barrier_eV": {"r²SCAN": 0.73, "PBEsol": 0.59, "RPBE": 0.67}, "top_over_the_element_eV": {"r²SCAN": 1.42, "PBEsol": 0.92, "RPBE": 1.35}, "end_over_start_eV": {"r²SCAN": 0.2, "PBEsol": 0.26, "RPBE": 0.3}, "log10_of_the_hop's_rate_per_s": {"100 °C": {"r²SCAN": 3.0, "PBEsol": 4.9, "RPBE": 3.9, "spread": 1.9}, "400 °C": {"r²SCAN": 7.7, "PBEsol": 8.7, "RPBE": 8.2, "spread": 1.0}}, "host_settled_by_eV": {"r²SCAN": 0.31}, "in_r²SCAN": {"start's_distance_from_the_void_Å": 1.7, "at_the_start": {"neighbours": {"N": {"count": 1, "shortest_Å": 1.97, "mean_Å": 1.97}, "Si": {"count": 2, "shortest_Å": 2.45, "mean_Å": 2.57}, "Zr": {"count": 4, "shortest_Å": 2.84, "mean_Å": 3.01}}, "charge_e": 0.34, "volume_Å³": 16.0, "moment_μB": 0.0}, "host_atoms_displaced_over_1_Å_at_the_start": {}, "rise_in_the_cell's_pressure_on_insertion_GPa": 0.68, "estimated_change_at_a_relaxed_volume_eV": {"solution_energy": 0.0, "barrier": 0.0}, "at_the_top": {"neighbours": {"N": {"count": 1, "shortest_Å": 2.11, "mean_Å": 2.11}, "Si": {"count": 2, "shortest_Å": 2.42, "mean_Å": 2.54}, "Zr": {"count": 3, "shortest_Å": 2.96, "mean_Å": 3.13}}, "charge_e": 0.15, "volume_Å³": 19.9, "moment_μB": 0.0}, "moving_most_across_the_top": "the guest", "at_the_end": {"neighbours": {"N": {"count": 1, "shortest_Å": 1.9, "mean_Å": 1.9}, "Si": {"count": 2, "shortest_Å": 2.43, "mean_Å": 2.6}, "Zr": {"count": 3, "shortest_Å": 2.78, "mean_Å": 2.89}}, "charge_e": 0.28, "volume_Å³": 18.1, "moment_μB": 0.0}, "jump_Å": 1.95, "neighbours_left_behind": 5, "other_atoms_that_moved_over_1_Å": [], "band": [[0.0, 0.0], [0.2, 0.09], [0.5, 0.46], [0.9, 0.74], [1.3, 0.6], [1.7, 0.33], [1.9, 0.25]], "other_bands'_tops_eV": ["0.76", "0.92", "0.81 (to no well)", "1.31 (unfinished)", "1.57 (unfinished)", "1.72 (unfinished)"], "moved_with_spin": false, "rise_in_the_cell's_pressure_from_start_to_top_GPa": -0.21}, "notes_on_the_results": {"doubts": ["The host settled by 0.3 eV around this guest, so its cell is no longer quite the one that other guests met."]}}, {"cell": 3, "took_the_site_of_a_host_atom": "Si", "doubts": ["Some of these results are doubtful; see the notes after them."], "solution_energy_eV": {"r²SCAN": 0.08, "PBEsol": 0.25, "RPBE": 0.17}, "barrier_eV": {"r²SCAN": 1.34, "PBEsol": 1.08, "RPBE": 1.25}, "top_over_the_element_eV": {"r²SCAN": 1.41, "PBEsol": 1.32, "RPBE": 1.43}, "end_over_start_eV": {"r²SCAN": 1.29, "PBEsol": 1.08, "RPBE": 1.28}, "log10_of_the_hop's_rate_per_s": {"100 °C": {"r²SCAN": -5.2, "PBEsol": -1.6, "RPBE": -4.0, "spread": 3.6}, "400 °C": {"r²SCAN": 3.1, "PBEsol": 5.1, "RPBE": 3.8, "spread": 2.0}}, "in_r²SCAN": {"start's_distance_from_the_void_Å": 2.2, "at_the_start": {"neighbours": {"Si": {"count": 1, "shortest_Å": 2.41, "mean_Å": 2.41}, "Zr": {"count": 6, "shortest_Å": 2.71, "mean_Å": 2.99}}, "charge_e": -0.9, "volume_Å³": 25.9, "moment_μB": 0.0}, "host_atoms_displaced_over_1_Å_at_the_start": {"N": 1, "Si": 1}, "rise_in_the_cell's_pressure_on_insertion_GPa": 1.87, "estimated_change_at_a_relaxed_volume_eV": {"solution_energy": -0.12, "barrier": -0.01}, "at_the_top": {"neighbours": {"N": {"count": 1, "shortest_Å": 1.99, "mean_Å": 1.99}, "Zr": {"count": 7, "shortest_Å": 2.86, "mean_Å": 3.09}}, "charge_e": -0.24, "volume_Å³": 23.0, "moment_μB": 0.0, "cell's_moment_μB": 0.4}, "moving_most_across_the_top": "the guest", "at_the_end": {"neighbours": {"N": {"count": 2, "shortest_Å": 1.94, "mean_Å": 2.14}, "Zr": {"count": 5, "shortest_Å": 2.79, "mean_Å": 2.93}}, "charge_e": -0.11, "volume_Å³": 22.1, "moment_μB": 0.0, "cell's_moment_μB": 0.3}, "jump_Å": 2.64, "neighbours_left_behind": 5, "other_atoms_that_moved_over_1_Å": [], "band": [[0.0, 0.0], [0.0, 0.02], [0.1, 0.17], [0.3, 0.77], [0.5, 1.09], [0.6, 1.01], [1.1, 1.14], [1.6, 1.36], [2.0, 1.39], [2.6, 1.31]], "other_bands'_tops_eV": ["1.49", "0.55 (to no well)", "1.76 (unfinished)", "1.77 (unfinished)", "1.77 (unfinished)"], "moved_with_spin": false, "rise_in_the_cell's_pressure_from_start_to_top_GPa": 0.09}, "notes_on_the_results": {"doubts": ["The end lies under 0.05 eV below the top, on the band or in the single points, so the guest may fall straight back."]}}], "run_times": ["a search for paths on the learned potential PET-MAD-S 1.6 (113 atoms): 3,345 s on 16 vCPUs (AMD EPYC).", "r²SCAN relaxations and elastic bands in our DFT code, for a guest in a void, 22 runs (113 atoms): 13 to 126 s each on one H100.", "searches for saddles and their ends with a learned potential, and not DFT, 11 runs (113 atoms): 14 to 92 s each on one shared H100.", "a search for paths on the learned potential PET-MAD-S 1.6, 5 runs (113 atoms): 1,622 to 2,648 s each on 4 vCPUs (AMD EPYC).", "searches for lower electronic states, and single points in r²SCAN, PBEsol and RPBE, in our DFT code, 8 runs (112 to 113 atoms): 28 to 120 s each on one H100.", "r²SCAN relaxation of an element's crystal in our DFT code (4 atoms): 23 s on 8 vCPUs (AMD EPYC).", "PBEsol relaxation of an element's crystal in our DFT code (4 atoms): 18 s on 8 vCPUs (AMD EPYC).", "RPBE relaxation of an element's crystal in our DFT code (4 atoms): 18 s on 8 vCPUs (AMD EPYC).", "searches for lower electronic states, and single points in r²SCAN, PBEsol and RPBE, in our DFT code, 3 runs (112 atoms): 25 to 44 s each on one H200."]}